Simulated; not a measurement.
{"formula": "SrSc2Se4", "space_group": "Pnma", "property": "relaxed structure and formation energy", "method": {"name": "r²SCAN+rVV10", "program": "dft"}, "notes": ["A learned potential took the relaxation's first steps, and DFT finished it. No distortion of lower symmetry was looked for, except any that an order of spins or orbitals brings, so the crystal may be unstable against one.", "The hull is built from a list of measured and predicted phases of these elements, in the same method. Most of those were relaxed by a learned potential and then loosely by DFT, which in a few left the potential's cell as it was.", "In our tests the cohesive energies of 22 transition metals missed by 0.4 eV per atom on average, and a compound carries its elements' errors in proportion.", "A label such as Sc1 counts that element's sites, in the structure's order.", "The formation energy is relative to fcc Sr (ferromagnetic in r²SCAN+rVV10, unlike the real metal; the moments lower that metal by about 8 meV per Sr atom), hcp Sc (ferromagnetic in r²SCAN+rVV10, unlike the real metal; the moments lower that metal by about 40 meV per Sc atom) and trigonal Se.", "The gap in r²SCAN+rVV10 is typically 20 to 30% too narrow, by our tests."], "values": {"formation_energy_eV_per_atom": -2.121, "energy_above_hull_meV_per_atom": 0, "cohesive_energy_eV_per_atom": 5.15, "band_gap_eV": 1.29, "gap_is_direct": true, "least_direct_gap_eV": 1.29, "density_g_per_cm3": 4.78, "volume_Å3_per_atom": 24.47, "magnetic_order": "none", "dimensions_of_bonding": 3, "is_polar": false, "nearest_neighbours_Å": {"Sc–Se": 2.66, "Sr–Se": 3.13}, "neighbours": {"Sr": "8 Se at 3.13 to 3.32 Å", "Sc1 and Sc2": "6 Se at 2.66 to 2.77 Å [ScSe₆ octahedron, angles 85 to 99°]", "Se1, Se3 and Se4": "3 Sc at 2.66 to 2.71 Å and 2 Sr at 3.13 to 3.32 Å", "Se2": "3 Sc (2 at 2.74 and 1 at 2.77 Å) and 2 Sr at 3.17 Å"}, "shortest_distances_of_other_pairs_Å": {"Sr–Sc": 3.85, "Sc–Sc": 3.94, "Sr–Sr": 3.94}, "lowest_mixture_of_other_formulas": [{"formula": "Sc2Se3", "space_group": "Fddd", "share_of_atoms": 0.714, "formation_energy_eV_per_atom": -1.976, "structure_is_from": "the Materials Project"}, {"formula": "SrSe", "space_group": "Fm-3m", "share_of_atoms": 0.286, "formation_energy_eV_per_atom": -2.388, "structure_is_from": "the Materials Project"}], "energy_above_that_mixture_meV_per_atom": -28}, "structure": {"cell": {"a": 12.181, "b": 3.941, "c": 14.275}, "sites": [["Sr", "4c", 0.238, 0.25, 0.1691], ["Sc", "4c", 0.0574, 0.25, 0.3901], ["Sc", "4c", 0.0819, 0.25, 0.9031], ["Se", "4c", 0.0899, 0.25, 0.5747], ["Se", "4c", 0.2969, 0.25, 0.8406], ["Se", "4c", 0.3759, 0.25, 0.5287], ["Se", "4c", 0.4709, 0.25, 0.2846]], "relaxed_in": "r²SCAN+rVV10", "before_relaxation": {"source": "a calculated one from the Alexandria database", "space_group": "Pnma", "cell": {"a": 12.286, "b": 3.971, "c": 14.386}, "sites": [["Sr", "4c", 0.2376, 0.25, 0.1696], ["Sc", "4c", 0.0569, 0.25, 0.3901], ["Sc", "4c", 0.0818, 0.25, 0.9033], ["Se", "4c", 0.0897, 0.25, 0.5746], ["Se", "4c", 0.2974, 0.25, 0.8409], ["Se", "4c", 0.376, 0.25, 0.5287], ["Se", "4c", 0.4702, 0.25, 0.2847]]}}, "notes_on_the_results": {"notes": ["Through its 8 Se, Sr shares faces with 2 Sr and 2 Sc, edges with 5 Sc, and corners with 2 Sr and 8 Sc. Through its 6 Se, Sc1 shares faces with 2 Sr, edges with 4 Sc, and corners with 6 Sr and 4 Sc (Sc–Se–Sc 122 to 133°). Through its 6 Se, Sc2 shares edges with 5 Sr and 4 Sc, and corners with 2 Sr and 4 Sc (Sc–Se–Sc 122 to 133°).", "Learned potentials relaxed some other structures of this formula and put them higher, and DFT didn't calculate them. The nearest is in space group Fd-3m, and is estimated to lie about 160 meV per atom higher.", "The relaxed crystal is itself among the listed phases, one built by analogy with a form of SrLu₂Se₄.", "No moments survive from a start with parallel spins.", "The band gap is direct, at Γ."], "on_the_method": {"known_error": "On compounds with a large volume per atom in our tests, it missed measured formation enthalpies by 0.06 eV per atom and volumes by 1.7% on average. Its competing phases and elements may have used any of our builds. Put on one zero, their energies agreed within 0.13 meV per atom in nine of ten, but about one magnetic run in fifty ended in another state."}}, "run_times": {"relaxation_and_ground_state": ["The learned potential PET-MAD, first guess at the structure, which DFT may not use (28 atoms): 15 s on 4 vCPUs (AMD EPYC).", "r²SCAN+rVV10 single point, 2 runs (28 atoms): 14 s (12 k-points, spin-polarised) and 14 s (56 k-points) on 16 vCPUs (AMD EPYC).", "r²SCAN+rVV10 relaxation (28 atoms, 12 k-points, 5 steps): 16 s on 16 vCPUs (AMD EPYC).", "r²SCAN+rVV10 single point with band energies, 2 runs (28 atoms, 12 k-points): 12 s (bands at 5 k-points) and 30 s (bands at 64 k-points) on 16 vCPUs (AMD EPYC).", "Together these used 24 vCPU-minutes."]}}